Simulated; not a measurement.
{"formula": "GdY3V4O16", "space_group": "C222", "property": "magnetic ground state among collinear orders", "method": {"name": "r²SCAN", "program": "dft", "known_error": "On compounds whose moments are Gd's in our tests, it told rightly whether a magnet has a net moment or is an antiferromagnet in 74 of 88, and gave a net moment to 14 of the 68 antiferromagnets. Its competing phases and elements may have used any of our builds. Put on one zero, their energies agreed within 0.13 meV per atom in nine of ten, but about one magnetic run in fifty ended in another state."}, "notes": ["The moments are spins alone, and a site's is that within a sphere whose radius is about 0.4 of its atom's shortest bond.", "In a wide-gap oxide of Ti, V, Nb, Ta, Mo or W, the gap in r²SCAN is typically 0 to 15% below the measured edge of absorption, by our tests."], "caution": "Some of these results are doubtful; see the notes after them.", "structure": {"cell": {"a": 6.298, "b": 10.111, "c": 10.114}, "sites": [["Gd", "2a", 0, 0, 0], ["Y", "2c", 0.5, 0, 0.5], ["Y", "4k", 0.25, 0.25, 0.2511], ["V", "2b", 0, 0.5, 0], ["V", "2d", 0, 0, 0.5], ["V", "4k", 0.25, 0.25, 0.7475], ["O", "8l", 0.0759, 0.1591, 0.8394], ["O", "8l", 0.0763, 0.3421, 0.6564], ["O", "8l", 0.1717, 0.4076, 0.0923], ["O", "8l", 0.1733, 0.0918, 0.4081]], "relaxed_in": "r²SCAN", "starting_structure": "a calculated one from the Materials Project"}, "values": {"magnetic_order": "ferromagnetic", "kind_of_order_is_decided_in_this_method": false, "net_moment_μB_per_formula_unit": 7.0, "magnetisation_T": 0.25, "site_moments_μB": {"Gd": 6.88}}, "ground_state": {"method": "r²SCAN", "program": "dft", "energy_above_hull_meV_per_atom": 1}, "notes_on_the_results": {"notes": ["The lowest orders that were compared lie within 1 meV per magnetic atom of each other, so in this method the crystal would order only below about 10 K, if at all, unless other pairs of spins couple more strongly.", "The magnetic order is undecided, since the lowest states are too close to rank with confidence. One of them has opposed spins and no net moment, and the values are for another.", "This is the lowest state found from six collinear starts. With the full k-points, and relaxed only where that promised a gain, the best other state, in which the share of Gd–Gd pairs that are opposed is half at 5.96 Å and all at 10.11 Å, lies within 0.1 meV per Gd of it."]}}